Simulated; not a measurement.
{"subject": "A step of wet etching: the Si–Ge bond of SiH(GeH₃)(OH)–GeH₃, attacked in water by NH₂O⁻, with 3 further water molecules", "context": "The cluster is a free molecule that stands for one site of SiGe, with no lattice to hold it. The etchant is met in alkalis with hydroxylamine. Clusters and etchants are crossed systematically, so this needn't be a workable etch, and one step's rate isn't a film's etch rate.", "cluster_smiles": "O[SiH:1]([GeH3])[GeH3:2]", "etchant_smiles": "[O-:3]N", "numbered_atoms": "1 is the centre, 2 leaves it, and 3 or an atom like it attacks. Protons on N, O, S and halogens are free to move, so the names are of the starting forms.", "total_charge": -1, "method": {"search": "A learned potential (OrbMol-v2), with a correction for the solvent that we fitted to DFT, searched at random for the complexes, intermediates and saddles, with protons passing directly or by way of the other molecules. It kept only paths on which the named etchant breaks the named bond, though a water may bind the centre too, and which leave the cluster's other bonds whole. So an attack by another of the molecules, on another bond or on a capping group may be faster. Most of that search ran on a quicker network that we taught to copy the potential, which then refined the lowest. All structures are closed shells, so no path by way of radicals, or of the solid's own electrons and holes, was searched.", "structures_and_vibrations": "B3LYP-D4 in PySCF, in a C-PCM continuum of water with SMD's radii (but at least 2 Å for metals), then converged the lowest candidates, followed each saddle downhill to both its ends by relaxations in short steps, and gave the vibrations, by differences of its forces. Its basis is def2-SVP on H to F, and def2-TZVP on heavier atoms without the main groups' f functions, with diffuse functions on N, chalcogens and halogens. Every structure, vibration and energy here is from DFT or beyond. ", "energies": "Final energies are single points by PySCF, in the def2-TZVPD basis with density fitting, in SMD's continuum of water at 25 °C, with SMD18's radii for Br and I and at least 2 Å for each metal. Elements past Kr have def2's scalar-relativistic core potentials, and there is no other relativity, no spin–orbit coupling and no counterpoise correction. The second continuum is C-PCM, with 1.2 times the van der Waals radii (1.32 Å for H, and at least 2.4 Å for metals) and no surface tensions. The values in a vacuum are on the same structures. There most ions with two or more negative charges don't bind their last electrons, which only the basis holds in. CCSD(T) is a composite estimate of its basis limit in a vacuum, with ωB97M-V's solvation energy added: Hartree–Fock in quadruple zeta, MP2's correlation extrapolated from triple and quadruple zeta (both by PySCF), and Psi4's DLPNO-CCSD(T) less its local MP2 in triple zeta, with its normal cut-offs, but for a tight one on pairs and looser ones on triples. The bases are jun-cc-pV(n+d)Z for H, B to F and Al to Cl, cc-pwCVnZ for the d block, and aug-cc-pwCVnZ less its highest diffuse shell for the heavier p block, with core potentials from Cu on. The d block's outer cores and the heavier p block's d shells are correlated, and other cores are frozen. On 14 small reactions of ours, the local approximation was 0.014 eV (0.6% of their mean size) from canonical CCSD(T) on average, and at most 0.04 eV (3%), and bound every complex a little too weakly.", "charges_and_bond_orders": "Charges, Wiberg's bond orders (both in intrinsic atomic orbitals) and frontier levels are ωB97M-V's in SMD. Atoms are numbered by their lines in that point's own structure, and angles are in degrees.", "free_energies": "A free energy adds to each method's energy the zero-point and thermal terms of a rigid rotor and harmonic oscillator, with Grimme's free-rotor entropy for soft modes, at 1 mol/L. Each state is the lowest arrangement that was found for it, with no symmetry number or entropy of conformers, so values are for one bond. Changes of conformer and of hydrogen bonds, the moves of protons away from an intermediate's centre or within the reactants' and products' complexes, and a metal's uptake of water are all taken to be fast.", "barriers_and_rates": "The barrier is the largest rise in free energy along the path, from the separate reactants, their complex, or any intermediate that is reached before that rise's top. B3LYP-D4, with estimated thermal terms, judges which minima off the path are so reached. But where such a minimum seemed deep enough to raise the barrier, and its way in lay within about 30 kJ/mol of that top, ωB97M-V at 25 °C settles it for all methods. Every method's barrier is along the path that is lowest by ωB97M-V, which needn't be its own lowest. Rates are Eyring's, with no tunnelling or recrossing. The continuum is that of pure water at 25 °C at every temperature, which is a rough stand-in for a hot or concentrated bath, and its own entropy is counted in the energy. Bringing molecules together costs a gas's entropy here, so a barrier from the separate reactants probably grows too fast with temperature, by roughly 15 kJ/mol in 100 K, and these rates give no reliable activation energy."}, "known_errors": "These calculations missed their check against measurements, in every method. On 31 measured rates of molecules in water, ωB97M-V's barriers are 13 kJ/mol (17%) off on average, which is over a hundredfold in rate. It orders 49 of 53 clearly different pairs of molecules' rates rightly, but its differences are about as far off as the measured ones are large. Against 19 etch rates of Si, Ge and their compounds, each taken as one site's barrier, it's 27 kJ/mol (30%) off, and orders only 16 of 21 clear pairs rightly, so it doesn't predict selectivities. Its 22 activation energies are 30 kJ/mol (51%) too low on average. No molecule tested an oxidation, fluoride's attack on Si, or any bond of Si or Ge but Si–O, and nothing tested HfO₂, ZrO₂, a low-k film or any III–V compound but AlN. For bonds of Ge, ωB97M-V rightly makes SiGe slower than Si in TMAH, but with a barrier 40 kJ/mol (46%) too high. That of Ge in H₂O₂ is 57 (83%) too high, which wrongly makes it slower than Si there, though it really etches far faster. In our own tests, three new searches in place of the one, with an earlier and less thorough way of following them up, moved 102 barriers by 4 kJ/mol (6%) on average, 13 of them by over 10, and by at most 26. Converging and vibrating the structures again in a triple-zeta basis on every atom moved 21 smaller cases' barriers by 1.2 kJ/mol (1.4%) on average, and by at most 4. The forces leave out the grid's response. Adding it, on a finer grid, moved 34 structures' free energies by 0.3 kJ/mol on average (0.4% of a typical barrier), and by at most 3.", "separate_reactants": {"about": "The zero of every level is the cluster alone at 1 mol/L, and the etchant together with its waters at 1 mol/L, each in the continuum. The etchant's waters are arranged as in a further search, for forms with fewer hydrogen bonds, whose softer vibrations lower the free energy. ", "cluster": {"centre": "Si2", "centre's_charge": 0.78, "centre's_neighbours": [{"atoms": "Si2–Ge4", "group": "GeH₃, which leaves", "length_ang": 2.397, "bond_order": 0.95, "charge": 0.18}, {"atoms": "Si2–O1", "group": "OH", "length_ang": 1.675, "bond_order": 0.74, "charge": -0.91, "hydrogen_bonds_accepted": 0, "angle_from_the_leaving_atom": 111}, {"atoms": "Si2–Ge3", "group": "GeH₃", "length_ang": 2.397, "bond_order": 0.95, "charge": 0.18, "angle_from_the_leaving_atom": 110}, {"atoms": "Si2–H6", "group": "H", "length_ang": 1.485, "bond_order": 0.93, "charge": -0.14, "angle_from_the_leaving_atom": 110}], "highest_filled_eV": -9.087, "lowest_empty_eV": 0.9}, "etchant_with_its_waters": {"molecules": "H₂NO⁻ + 3 H₂O", "highest_filled_eV": -8.154, "imaginary_modes_counted_as_real_per_cm": ["20i"]}}, "mechanism": "associative: the centre takes a new group, and the bond breaks afterwards", "lowest_path_found": [{"point": "the reactants' complex", "molecules": "Ge₂SiH₇O⁻ + H₃NO + 3 H₂O", "free_energy_at_25_C_kJ_per_mol": {"ωB97M-V": -17.6, "PBE0-D3(BJ)": -20.1, "r²SCAN-D4": -20.0, "LC-ωPBE-D3(BJ)": -15.3, "ωB97M-V in C-PCM": -22.2}, "energy_without_thermal_terms_by_ωB97M-V_kJ_per_mol": -86.5, "centre": "Si2", "centre's_charge": 0.8, "centre's_neighbours": [{"atoms": "Si2–Ge4", "group": "GeH₃, which leaves", "length_ang": 2.404, "bond_order": 0.92, "charge": 0.14}, {"atoms": "Si2–O1", "group": "O", "length_ang": 1.618, "bond_order": 0.9, "charge": -1.02, "hydrogen_bonds_accepted": 3, "angle_from_the_leaving_atom": 113}, {"atoms": "Si2–Ge3", "group": "GeH₃", "length_ang": 2.405, "bond_order": 0.92, "charge": 0.14, "angle_from_the_leaving_atom": 107}, {"atoms": "Si2–H11", "group": "H", "length_ang": 1.499, "bond_order": 0.88, "charge": -0.19, "angle_from_the_leaving_atom": 106}], "imaginary_modes_counted_as_real_per_cm": ["50i", "5i"]}, {"point": "saddle 1", "what": "Between the two ends of its descents, Si2–O5 forms and H23 moves from N6 to O1.", "unstable_mode_per_cm": "118i", "that_mode_mostly_changes": ["Si2–O5"], "free_energy_at_25_C_kJ_per_mol": {"ωB97M-V": 19.6, "PBE0-D3(BJ)": 22.7, "r²SCAN-D4": 16.9, "LC-ωPBE-D3(BJ)": 25.0, "ωB97M-V in C-PCM": 15.7}, "energy_without_thermal_terms_by_ωB97M-V_kJ_per_mol": -57.0, "centre": "Si2", "centre's_charge": 0.8, "centre's_neighbours": [{"atoms": "Si2–Ge4", "group": "GeH₃, which leaves", "length_ang": 2.395, "bond_order": 0.92, "charge": 0.16}, {"atoms": "Si2–O1", "group": "OH", "length_ang": 1.678, "bond_order": 0.75, "charge": -0.91, "hydrogen_bonds_accepted": 1, "angle_from_the_leaving_atom": 123}, {"atoms": "Si2–Ge3", "group": "GeH₃", "length_ang": 2.391, "bond_order": 0.93, "charge": 0.17, "angle_from_the_leaving_atom": 112}, {"atoms": "Si2–O5", "group": "O(N)", "length_ang": 2.373, "bond_order": 0.17, "charge": -0.64, "hydrogen_bonds_accepted": 2, "angle_from_the_leaving_atom": 82}, {"atoms": "Si2–H11", "group": "H", "length_ang": 1.514, "bond_order": 0.84, "charge": -0.23, "angle_from_the_leaving_atom": 98}]}, {"point": "intermediate 1", "what": "an adduct", "molecules": "Ge₂SiH₁₀NO₂⁻ + 3 H₂O", "free_energy_at_25_C_kJ_per_mol": {"ωB97M-V": -7.2, "PBE0-D3(BJ)": -1.8, "r²SCAN-D4": -6.5, "LC-ωPBE-D3(BJ)": 7.5, "ωB97M-V in C-PCM": -14.5}, "energy_without_thermal_terms_by_ωB97M-V_kJ_per_mol": -82.1, "centre": "Si2", "centre's_charge": 0.97, "centre's_neighbours": [{"atoms": "Si2–Ge4", "group": "GeH₃, which leaves", "length_ang": 2.41, "bond_order": 0.89, "charge": 0.13}, {"atoms": "Si2–O1", "group": "OH", "length_ang": 1.709, "bond_order": 0.66, "charge": -0.87, "hydrogen_bonds_accepted": 1, "angle_from_the_leaving_atom": 122}, {"atoms": "Si2–Ge3", "group": "GeH₃", "length_ang": 2.585, "bond_order": 0.68, "charge": -0.05, "angle_from_the_leaving_atom": 90}, {"atoms": "Si2–O5", "group": "O(N)", "length_ang": 1.809, "bond_order": 0.48, "charge": -0.63, "hydrogen_bonds_accepted": 1, "angle_from_the_leaving_atom": 89}, {"atoms": "Si2–H11", "group": "H", "length_ang": 1.499, "bond_order": 0.85, "charge": -0.21, "angle_from_the_leaving_atom": 121}]}, {"point": "saddle 2", "what": "Between the two ends of its descents, Si2–Ge4 breaks.", "unstable_mode_per_cm": "55i", "that_mode_mostly_changes": ["Si2–Ge4"], "free_energy_at_25_C_kJ_per_mol": {"ωB97M-V": -3.4, "PBE0-D3(BJ)": 6.9, "r²SCAN-D4": 4.5, "LC-ωPBE-D3(BJ)": 19.1, "ωB97M-V in C-PCM": -12.5}, "energy_without_thermal_terms_by_ωB97M-V_kJ_per_mol": -74.7, "centre": "Si2", "centre's_charge": 1.15, "centre's_neighbours": [{"atoms": "Si2–Ge4", "group": "GeH₃, which leaves", "length_ang": 3.098, "bond_order": 0.28, "charge": -0.31}, {"atoms": "Si2–O1", "group": "OH", "length_ang": 1.677, "bond_order": 0.7, "charge": -0.88, "hydrogen_bonds_accepted": 1, "angle_from_the_leaving_atom": 84}, {"atoms": "Si2–Ge3", "group": "GeH₃", "length_ang": 2.383, "bond_order": 0.92, "charge": 0.14, "angle_from_the_leaving_atom": 81}, {"atoms": "Si2–O5", "group": "O(N)", "length_ang": 1.713, "bond_order": 0.63, "charge": -0.66, "hydrogen_bonds_accepted": 0, "angle_from_the_leaving_atom": 171}, {"atoms": "Si2–H11", "group": "H", "length_ang": 1.478, "bond_order": 0.87, "charge": -0.18, "angle_from_the_leaving_atom": 76}]}, {"point": "intermediate 2", "what": "an intermediate with the bond broken and a new group on the centre", "molecules": "GeSiH₇NO₂ + GeH₃⁻ + 3 H₂O", "free_energy_at_25_C_kJ_per_mol": {"ωB97M-V": -21.8, "PBE0-D3(BJ)": -10.8, "r²SCAN-D4": -15.9, "LC-ωPBE-D3(BJ)": 2.7, "ωB97M-V in C-PCM": -28.5}, "energy_without_thermal_terms_by_ωB97M-V_kJ_per_mol": -94.6, "centre": "Si2", "centre's_charge": 1.24, "centre's_neighbours": [{"atoms": "Si2–Ge4", "group": "GeH₃, which leaves", "length_ang": 4.282, "bond_order": 0, "charge": -0.36}, {"atoms": "Si2–O1", "group": "OH", "length_ang": 1.645, "bond_order": 0.78, "charge": -0.9, "hydrogen_bonds_accepted": 1, "angle_from_the_leaving_atom": 43}, {"atoms": "Si2–Ge3", "group": "GeH₃", "length_ang": 2.391, "bond_order": 0.93, "charge": 0.14, "angle_from_the_leaving_atom": 70}, {"atoms": "Si2–O5", "group": "O(N)", "length_ang": 1.679, "bond_order": 0.7, "charge": -0.65, "hydrogen_bonds_accepted": 0, "angle_from_the_leaving_atom": 120}, {"atoms": "Si2–H11", "group": "H", "length_ang": 1.48, "bond_order": 0.89, "charge": -0.17, "angle_from_the_leaving_atom": 136}]}, {"point": "saddle 3", "what": "Between the two ends of its descents, H10 moves from O1 to Ge4.", "unstable_mode_per_cm": "1400i", "that_mode_mostly_changes": ["O1–H10", "Ge4–H10"], "free_energy_at_25_C_kJ_per_mol": {"ωB97M-V": -8.0, "PBE0-D3(BJ)": -3.0, "r²SCAN-D4": -14.6, "LC-ωPBE-D3(BJ)": 7.6, "ωB97M-V in C-PCM": -16.7}, "energy_without_thermal_terms_by_ωB97M-V_kJ_per_mol": -66.2, "centre": "Si2", "centre's_charge": 1.24, "centre's_neighbours": [{"atoms": "Si2–Ge4", "group": "GeH₃, which leaves", "length_ang": 4.133, "bond_order": 0, "charge": -0.1}, {"atoms": "Si2–O1", "group": "OH", "length_ang": 1.616, "bond_order": 0.88, "charge": -0.98, "hydrogen_bonds_accepted": 1, "angle_from_the_leaving_atom": 41}, {"atoms": "Si2–Ge3", "group": "GeH₃", "length_ang": 2.398, "bond_order": 0.9, "charge": 0.11, "angle_from_the_leaving_atom": 72}, {"atoms": "Si2–O5", "group": "O(N)", "length_ang": 1.691, "bond_order": 0.67, "charge": -0.66, "hydrogen_bonds_accepted": 0, "angle_from_the_leaving_atom": 124}, {"atoms": "Si2–H11", "group": "H", "length_ang": 1.487, "bond_order": 0.87, "charge": -0.19, "angle_from_the_leaving_atom": 134}], "other_changing_bonds": [{"atoms": "O1–H10", "length_ang": 1.27, "bond_order": 0.36}, {"atoms": "Ge4–H10", "length_ang": 1.825, "bond_order": 0.57}]}, {"point": "the products' complex", "molecules": "GeSiH₆NO₂⁻ + GeH₄ + 3 H₂O", "free_energy_at_25_C_kJ_per_mol": {"ωB97M-V": -85.7, "PBE0-D3(BJ)": -65.6, "r²SCAN-D4": -78.8, "LC-ωPBE-D3(BJ)": -73.6, "ωB97M-V in C-PCM": -83.0}, "energy_without_thermal_terms_by_ωB97M-V_kJ_per_mol": -150.1, "centre": "Si2", "centre's_charge": 1.24, "centre's_neighbours": [{"atoms": "Si2–Ge4", "group": "GeH₄, which leaves", "length_ang": 4.245, "bond_order": 0, "charge": 0.39}, {"atoms": "Si2–O1", "group": "O", "length_ang": 1.591, "bond_order": 0.99, "charge": -1.08, "hydrogen_bonds_accepted": 2}, {"atoms": "Si2–Ge3", "group": "GeH₃", "length_ang": 2.407, "bond_order": 0.87, "charge": 0.09}, {"atoms": "Si2–O5", "group": "O(N)", "length_ang": 1.697, "bond_order": 0.65, "charge": -0.65, "hydrogen_bonds_accepted": 0}, {"atoms": "Si2–H11", "group": "H", "length_ang": 1.492, "bond_order": 0.85, "charge": -0.21}]}], "barrier": {"at_25_C_kJ_per_mol": {"ωB97M-V": 37.2, "PBE0-D3(BJ)": 42.8, "r²SCAN-D4": 36.8, "LC-ωPBE-D3(BJ)": 40.3, "ωB97M-V in C-PCM": 37.9}, "range_over_the_methods_kJ_per_mol": 6.0, "that_range_as_percent_of_ωB97M-V's_barrier": 16, "by_ωB97M-V_it_runs": "from the reactants' complex to saddle 1", "its_parts_by_ωB97M-V_kJ_per_mol": {"energy_in_a_vacuum": 18.3, "the_continuum": 11.2, "zero_point_energy": 0.0, "thermal_enthalpy": -4.1, "minus_T_times_entropy": 11.8}, "the_same_rise_by_the_structures'_B3LYP-D4_kJ_per_mol": 51.3}, "rates": [{"celsius": 25, "barrier_by_ωB97M-V_kJ_per_mol": 37.2, "log10_of_the_rate_per_second_with_1_mol_per_L_of_etchant": {"ωB97M-V": 6.3, "PBE0-D3(BJ)": 5.3, "r²SCAN-D4": 6.3, "LC-ωPBE-D3(BJ)": 5.7, "ωB97M-V in C-PCM": 6.1}, "log10_of_the_dilute_rate_constant_from_the_separate_reactants_by_ωB97M-V_L_per_mol_s": 9.4}, {"celsius": 80, "barrier_by_ωB97M-V_kJ_per_mol": 38.8, "log10_of_the_rate_per_second_with_1_mol_per_L_of_etchant": {"ωB97M-V": 7.1, "PBE0-D3(BJ)": 6.3, "r²SCAN-D4": 7.2, "LC-ωPBE-D3(BJ)": 6.7, "ωB97M-V in C-PCM": 7.0}}], "another_path": {"mechanism": "associative: the centre takes a new group, and the bond breaks afterwards", "points": ["the reactants' complex", {"point": "saddle 4", "what": "Between the two ends of its descents, Si2–O5 forms.", "unstable_mode_per_cm": "96i", "that_mode_mostly_changes": ["Si2–O5"], "free_energy_at_25_C_kJ_per_mol": {"ωB97M-V": 30.7, "PBE0-D3(BJ)": 31.8, "r²SCAN-D4": 26.3, "LC-ωPBE-D3(BJ)": 37.8, "ωB97M-V in C-PCM": 29.2}, "energy_without_thermal_terms_by_ωB97M-V_kJ_per_mol": -41.6, "centre": "Si2", "centre's_charge": 0.9, "centre's_neighbours": [{"atoms": "Si2–Ge4", "group": "GeH₃, which leaves", "length_ang": 2.473, "bond_order": 0.79, "charge": 0.03}, {"atoms": "Si2–O1", "group": "O", "length_ang": 1.622, "bond_order": 0.87, "charge": -1.02, "hydrogen_bonds_accepted": 3, "angle_from_the_leaving_atom": 101}, {"atoms": "Si2–Ge3", "group": "GeH₃", "length_ang": 2.401, "bond_order": 0.9, "charge": 0.13, "angle_from_the_leaving_atom": 98}, {"atoms": "Si2–O5", "group": "O(N)", "length_ang": 2.288, "bond_order": 0.2, "charge": -0.72, "hydrogen_bonds_accepted": 0, "angle_from_the_leaving_atom": 169}, {"atoms": "Si2–H11", "group": "H", "length_ang": 1.492, "bond_order": 0.85, "charge": -0.2, "angle_from_the_leaving_atom": 96}], "other_imaginary_modes_counted_as_real_per_cm": ["22i"]}, {"point": "intermediate 3", "what": "an adduct", "molecules": "Ge₂SiH₁₀NO₂⁻ + 3 H₂O", "free_energy_at_25_C_kJ_per_mol": {"ωB97M-V": 24.3, "PBE0-D3(BJ)": 22.3, "r²SCAN-D4": 18.5, "LC-ωPBE-D3(BJ)": 33.9, "ωB97M-V in C-PCM": 18.3}, "energy_without_thermal_terms_by_ωB97M-V_kJ_per_mol": -50.5, "centre": "Si2", "centre's_charge": 0.97, "centre's_neighbours": [{"atoms": "Si2–Ge4", "group": "GeH₃, which leaves", "length_ang": 2.572, "bond_order": 0.67, "charge": -0.06}, {"atoms": "Si2–O1", "group": "O", "length_ang": 1.63, "bond_order": 0.86, "charge": -1.05, "hydrogen_bonds_accepted": 2, "angle_from_the_leaving_atom": 94}, {"atoms": "Si2–Ge3", "group": "GeH₃", "length_ang": 2.407, "bond_order": 0.88, "charge": 0.1, "angle_from_the_leaving_atom": 90}, {"atoms": "Si2–O5", "group": "O(N)", "length_ang": 1.969, "bond_order": 0.36, "charge": -0.68, "hydrogen_bonds_accepted": 0, "angle_from_the_leaving_atom": 173}, {"atoms": "Si2–H11", "group": "H", "length_ang": 1.496, "bond_order": 0.84, "charge": -0.21, "angle_from_the_leaving_atom": 90}]}, {"point": "saddle 5", "what": "Between the two ends of its descents, H19 moves from N6 to O8 and H22 moves from O8 to O1.", "unstable_mode_per_cm": "397i", "that_mode_mostly_changes": ["O8–H22", "O1–H22"], "free_energy_at_25_C_kJ_per_mol": {"ωB97M-V": 31.4, "PBE0-D3(BJ)": 25.9, "r²SCAN-D4": 19.3, "LC-ωPBE-D3(BJ)": 36.8, "ωB97M-V in C-PCM": 28.5}, "energy_without_thermal_terms_by_ωB97M-V_kJ_per_mol": -33.5, "centre": "Si2", "centre's_charge": 0.97, "centre's_neighbours": [{"atoms": "Si2–Ge4", "group": "GeH₃, which leaves", "length_ang": 2.556, "bond_order": 0.7, "charge": -0.03}, {"atoms": "Si2–O1", "group": "OH", "length_ang": 1.665, "bond_order": 0.74, "charge": -0.92, "hydrogen_bonds_accepted": 2, "angle_from_the_leaving_atom": 92}, {"atoms": "Si2–Ge3", "group": "GeH₃", "length_ang": 2.411, "bond_order": 0.89, "charge": 0.1, "angle_from_the_leaving_atom": 91}, {"atoms": "Si2–O5", "group": "O(N)", "length_ang": 1.902, "bond_order": 0.41, "charge": -0.66, "hydrogen_bonds_accepted": 0, "angle_from_the_leaving_atom": 170}, {"atoms": "Si2–H11", "group": "H", "length_ang": 1.494, "bond_order": 0.84, "charge": -0.2, "angle_from_the_leaving_atom": 89}], "other_changing_bonds": [{"atoms": "O1–H22", "length_ang": 1.12, "bond_order": 0.52}, {"atoms": "N6–H19", "length_ang": 1.107, "bond_order": 0.65}, {"atoms": "O8–H19", "length_ang": 1.5, "bond_order": 0.21}, {"atoms": "O8–H22", "length_ang": 1.326, "bond_order": 0.34}]}, "intermediate 1", "saddle 2", "intermediate 2", "saddle 3", "the products' complex"], "barrier_at_25_C_kJ_per_mol": {"ωB97M-V": 49.0, "PBE0-D3(BJ)": 51.9, "r²SCAN-D4": 46.2, "LC-ωPBE-D3(BJ)": 53.1, "ωB97M-V in C-PCM": 51.4}}, "net_reaction": {"about": "That bond's reaction with the neutral reagent, between separate molecules in the continuum with no explicit water, each at 1 mol/L but for water, which is pure. Against eight measured equilibria, ωB97M-V's net reactions are 28 kJ/mol (109%) too favourable for the four in which HF replaces a borate's OH, and 6 (47%) off on average for the rest.", "smiles": "NO + O[SiH]([GeH3])[GeH3] >> NO[SiH](O)[GeH3] + [GeH4]", "free_energy_at_25_C_kJ_per_mol": {"ωB97M-V": -86.0, "PBE0-D3(BJ)": -66.9, "r²SCAN-D4": -81.1, "LC-ωPBE-D3(BJ)": -75.5, "CCSD(T)": -81.7, "ωB97M-V in C-PCM": -87.3}, "energy_without_thermal_terms_by_ωB97M-V_kJ_per_mol": -82.3}, "other_saddles_or_held_points": {"about": "These are the structures' own B3LYP-D4 energies, with no thermal terms, above the reactants' complex. None is on the paths above.", "list": [{"between": ["the products' complex", "an intermediate with the bond broken and a new group on the centre"], "is_a_saddle": true, "energy_kJ_per_mol": 44.0, "changing_bonds_ang": ["Ge–H 1.88", "N–H 1.34"]}, {"between": ["intermediate 3", "an intermediate with the bond broken and a new group on the centre"], "is_a_saddle": true, "energy_kJ_per_mol": 51.1, "changing_bonds_ang": ["Si–Ge 2.76"]}]}, "starts_in_the_search": 9720, "series": ["Si(GeH₃)–GeH₃, with H or OH on the centre, in which what changes is the number of OH groups on the centre", "SiH(GeH₃)(OH)–GeH₃ with each etchant"], "structures_ang": {"the separate cluster": ["O -0.888 0.195 2.021", "Si 0.234 -0.151 0.826", "Ge 0.859 1.815 -0.393", "Ge -0.575 -1.838 -0.672", "H -1.759 0.521 1.744", "H 1.406 -0.667 1.578", "H 1.937 1.473 -1.443", "H 1.424 2.909 0.540", "H -0.359 2.405 -1.136", "H -1.830 -1.343 -1.421", "H -0.950 -3.135 0.079", "H 0.502 -2.183 -1.724"], "the reactants' complex": ["O -0.257 -0.814 -0.681", "Si -0.334 -1.209 0.886", "Ge 1.773 -0.924 2.010", "Ge -1.957 0.095 2.088", "O -1.772 1.173 -1.418", "N -1.126 2.371 -0.986", "O 2.138 -0.317 -1.664", "O -0.935 -2.587 -2.544", "O 1.677 2.293 -0.669", "H -0.674 -1.929 -1.837", "H -0.718 -2.643 1.096", "H 2.169 0.563 2.160", "H 2.940 -1.616 1.260", "H 1.746 -1.523 3.438", "H -1.644 1.610 2.035", "H -2.003 -0.294 3.586", "H -3.394 -0.078 1.539", "H -1.642 2.701 -0.164", "H -1.311 3.057 -1.724", "H 2.761 -0.817 -1.116", "H 1.230 -0.552 -1.299", "H -0.139 -2.692 -3.086", "H -1.154 0.423 -1.148", "H 0.686 2.296 -0.755", "H 1.941 1.411 -1.007"], "saddle 1": ["O -1.878 -1.104 0.402", "Si -1.573 0.529 0.168", "Ge -1.539 1.309 -2.093", "Ge -0.110 1.797 1.578", "O 0.475 -0.416 -0.568", "N 0.169 -1.711 -1.090", "O 2.373 0.694 -1.978", "O -0.516 -2.068 2.713", "O 1.868 -1.176 1.524", "H 0.370 -1.775 2.398", "H -2.894 1.053 0.691", "H -1.335 0.146 -3.094", "H -0.382 2.306 -2.336", "H -2.836 2.038 -2.538", "H 1.334 1.973 1.055", "H -0.697 3.226 1.736", "H 0.002 1.224 3.012", "H 0.116 -1.634 -2.111", "H 0.966 -2.327 -0.893", "H 3.183 0.251 -1.688", "H 1.638 0.272 -1.426", "H -1.112 -1.760 1.998", "H -1.227 -1.642 -0.153", "H 1.359 -0.805 0.733", "H 2.248 -0.400 1.961"], "intermediate 1": ["O 1.273 -0.110 -1.172", "Si 0.675 0.989 -0.007", "Ge 3.051 1.815 0.587", "Ge 0.336 0.356 2.294", "O -1.004 0.420 -0.367", "N -1.483 0.581 -1.707", "O -3.799 -0.949 -1.610", "O -1.960 -1.957 0.435", "O 0.418 -2.768 -0.886", "H 2.226 -0.069 -1.334", "H 0.363 2.376 -0.483", "H 3.011 3.198 1.329", "H 3.993 0.980 1.525", "H 4.013 2.131 -0.616", "H 0.857 1.470 3.239", "H -1.105 0.021 2.764", "H 1.197 -0.893 2.617", "H -0.765 0.196 -2.331", "H -1.512 1.590 -1.893", "H -3.015 -0.344 -1.737", "H -3.504 -1.505 -0.866", "H -1.978 -1.992 1.403", "H -1.619 -1.046 0.217", "H -0.416 -2.639 -0.386", "H 0.746 -1.851 -1.016"], "saddle 2": ["O 0.275 1.044 0.732", "Si 1.505 0.154 0.020", "Ge 1.156 -2.197 -0.157", "Ge 2.178 -0.681 2.927", "O 1.354 0.747 -1.580", "N 0.108 0.466 -2.234", "O -2.118 -0.868 -1.211", "O -3.631 1.399 -0.983", "O -1.388 2.996 -0.395", "H 0.157 0.850 1.675", "H 2.887 0.637 0.225", "H -0.085 -2.642 0.649", "H 0.944 -2.687 -1.616", "H 2.373 -2.968 0.401", "H 2.364 0.382 4.106", "H 3.705 -1.140 2.874", "H 1.673 -1.875 3.858", "H -0.301 1.384 -2.436", "H 0.369 0.070 -3.142", "H -1.911 -1.296 -0.367", "H -1.260 -0.451 -1.509", "H -4.222 1.327 -0.218", "H -3.147 0.535 -1.017", "H -2.201 2.482 -0.600", "H -0.782 2.332 -0.001"], "intermediate 2": ["O 1.417 1.266 0.092", "Si 1.933 0.343 -1.169", "Ge 2.067 -1.974 -0.594", "Ge 0.158 -0.301 2.675", "O 0.962 0.585 -2.516", "N -0.395 0.118 -2.409", "O -1.832 -1.030 -0.271", "O -2.727 1.254 0.977", "O -0.866 2.954 -0.276", "H 1.078 0.797 0.927", "H 3.215 0.887 -1.673", "H 0.693 -2.613 -0.333", "H 2.737 -2.740 -1.757", "H 2.938 -2.167 0.664", "H -1.153 0.349 3.332", "H 0.736 -0.881 4.046", "H -0.578 -1.661 2.251", "H -0.968 0.954 -2.569", "H -0.529 -0.474 -3.235", "H -1.259 -1.377 0.435", "H -1.211 -0.677 -0.960", "H -2.458 0.419 0.517", "H -2.367 1.143 1.874", "H -1.546 2.397 0.165", "H -0.044 2.430 -0.189"], "saddle 3": ["O 0.465 1.590 0.309", "Si 1.301 1.222 -1.023", "Ge 2.699 -0.701 -0.705", "Ge 0.543 -0.337 2.729", "O 0.314 0.976 -2.373", "N -0.568 -0.158 -2.306", "O -1.093 -1.938 -0.187", "O -3.120 -0.351 0.934", "O -2.157 2.174 0.196", "H 0.501 0.801 1.303", "H 2.104 2.368 -1.526", "H 3.576 -0.944 -1.957", "H 3.663 -0.496 0.486", "H 1.920 -2.005 -0.439", "H -0.586 -0.231 3.821", "H 1.823 -0.350 3.646", "H 0.448 -1.875 2.384", "H -1.505 0.231 -2.455", "H -0.358 -0.702 -3.149", "H -0.388 -1.934 0.482", "H -0.789 -1.299 -0.884", "H -2.819 0.549 0.675", "H -2.425 -0.945 0.570", "H -1.177 1.995 0.200", "H -2.372 2.361 -0.729"], "the products' complex": ["O -1.394 -0.649 -0.384", "Si -0.020 -1.381 -0.054", "Ge 1.124 -2.084 -2.052", "Ge -0.256 0.378 3.802", "O 1.078 -0.461 0.855", "N 1.466 0.797 0.278", "O -1.681 0.260 -2.824", "O 0.538 1.895 -2.205", "O -2.016 1.762 0.547", "H -0.841 0.846 5.150", "H -0.139 -2.547 0.870", "H 1.887 -0.946 -2.770", "H 0.155 -2.680 -3.104", "H 2.175 -3.188 -1.764", "H 0.044 1.617 2.939", "H -1.278 -0.524 3.094", "H 1.044 -0.400 4.062", "H 1.191 1.496 0.976", "H 2.490 0.784 0.290", "H -1.428 -0.457 -3.425", "H -1.603 -0.138 -1.898", "H 0.834 1.459 -1.368", "H -0.229 1.354 -2.498", "H -1.386 1.957 1.255", "H -1.756 0.849 0.227"], "saddle 4": ["O 0.294 -0.758 -0.340", "Si 0.651 0.816 -0.176", "Ge -0.753 2.170 1.223", "Ge 2.608 0.707 1.331", "O -0.993 1.302 -1.691", "N -2.134 0.508 -1.644", "O 1.838 -2.751 0.428", "O -1.803 -1.583 1.064", "O -0.804 -1.898 -2.384", "H -2.513 0.433 -0.685", "H 1.327 1.584 -1.263", "H -0.496 1.989 2.745", "H -2.274 1.920 1.033", "H -0.539 3.683 0.948", "H 3.233 2.090 1.713", "H 2.348 0.045 2.723", "H 3.839 -0.096 0.790", "H -1.916 -0.455 -1.983", "H -2.882 0.900 -2.234", "H 2.729 -2.392 0.552", "H 1.284 -1.960 0.148", "H -1.474 -1.804 1.947", "H -0.994 -1.272 0.560", "H -0.287 -1.468 -1.623", "H -0.289 -1.710 -3.182"], "intermediate 3": ["O 0.370 -1.017 -0.600", "Si 0.840 0.544 -0.614", "Ge -0.231 2.152 0.821", "Ge 2.689 0.187 1.139", "O -0.423 0.937 -2.072", "N -1.416 -0.036 -2.203", "O -3.362 0.279 -0.126", "O -1.607 -1.451 1.064", "O 1.946 -3.089 -0.368", "H -2.260 0.192 -1.629", "H 1.840 1.162 -1.540", "H -1.584 2.762 0.347", "H 0.697 3.374 1.080", "H -0.523 1.576 2.235", "H 3.567 1.405 1.617", "H 2.264 -0.428 2.525", "H 3.821 -0.828 0.717", "H -0.993 -0.909 -1.803", "H -1.676 -0.157 -3.189", "H -2.765 -0.316 0.399", "H -3.211 1.164 0.239", "H -1.313 -1.177 1.945", "H -0.806 -1.305 0.461", "H 2.774 -2.751 0.006", "H 1.360 -2.270 -0.450"], "saddle 5": ["O -0.090 -0.797 -0.526", "Si 0.124 0.855 -0.541", "Ge -0.275 2.093 1.489", "Ge 2.601 0.618 0.043", "O -1.615 1.233 -1.212", "N -2.750 0.706 -0.572", "O 0.615 -2.061 1.791", "O -2.282 -1.805 -0.916", "O 1.620 -2.404 -1.908", "H -3.584 1.081 -1.039", "H 0.509 1.618 -1.767", "H 0.445 3.464 1.417", "H 0.298 1.382 2.741", "H -1.760 2.419 1.830", "H 3.397 1.963 0.213", "H 3.012 -0.152 1.350", "H 3.480 -0.119 -1.034", "H -2.790 1.005 0.416", "H -2.727 -0.398 -0.649", "H 1.471 -1.675 2.028", "H 0.373 -1.596 0.950", "H -1.080 -1.285 -0.714", "H -2.484 -2.368 -0.155", "H 1.009 -1.808 -1.405", "H 2.483 -1.970 -1.830"]}, "run_times": ["search by a learned potential (OrbMol-v2) plus a model of solvation (25 atoms): 705 s on 32 vCPUs (AMD EPYC).", "convergence of saddles, with the descents to their ends, by B3LYP-D4 in C-PCM water, in PySCF, 7 runs (25 atoms): 642 to 888 s each on 8 vCPUs (AMD EPYC).", "relaxation of the lowest candidates by B3LYP-D4 in C-PCM water, in PySCF, 6 runs (25 atoms): 56 to 557 s each on 8 vCPUs (AMD EPYC, Intel Xeon).", "vibrations by B3LYP-D4 in C-PCM water, in PySCF, 10 runs (25 atoms): 728 to 1,440 s each on 16 vCPUs (AMD EPYC, Intel Xeon).", "def2-TZVPD single points in PySCF, in four functionals in SMD water, and in ωB97M-V also in C-PCM and a vacuum, 17 runs (5 to 25 atoms): 25 to 1,026 s each on 4 vCPUs (AMD EPYC, Intel Xeon).", "search by a learned potential (OrbMol-v2) plus a model of solvation, 3 runs (12 to 13 atoms): 19 to 217 s each on 16 vCPUs (AMD EPYC).", "relaxation of the lowest candidates by B3LYP-D4 in C-PCM water, in PySCF, 5 runs (5 to 13 atoms): 22 to 147 s each on 4 vCPUs (AMD EPYC).", "vibrations by B3LYP-D4 in C-PCM water, in PySCF, 5 runs (5 to 13 atoms): 15 to 321 s each on 4 vCPUs (AMD EPYC, Intel Xeon).", "search by a learned potential (OrbMol-v2) plus a model of solvation, 2 runs (5 atoms): 15 to 72 s each on 4 vCPUs (AMD EPYC)."]}